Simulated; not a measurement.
{"property": "core-level binding energies and their shifts (XPS)", "surface": "bare amorphous InGaZnO₄", "species": "ZrCp(NMe2)3 ((cyclopentadienyl)tris(dimethylamido)zirconium), after a reaction on the surface. It is split into C9H17N2Zr (bonded to the surface's O and Zn) and C2H6N (bonded to the surface's Ga). Within the adsorbate 1 Zr–N bond opened. Within the slab 1 Ga–O bond opened.", "structure_from": "r²SCAN+rVV10 in our DFT code relaxed it, after a search with a learned potential. That search was for the whole adsorbate and met this product on the way, so other products may lie lower, and the barrier to it wasn't calculated. In that functional it lies at -4.11 eV from the clean slab and the free adsorbate.", "series": ["Core levels of the products of the adsorption of compounds of Zr on bare amorphous InGaZnO₄, changing the ligands"], "slab": "The slab was cut from a glass that the learned potential PET-MAD-S 1.6 quenched from the melt, and that r²SCAN+rVV10 relaxed to zero stress. Its lower part is held, and carries three split water molecules. That potential placed the water, and annealed the slab, and r²SCAN+rVV10 then chose among several forms. Here its cell has 51 O, 12 Zn, 12 In, 12 Ga, 29 H, Zr, 11 C and 3 N in all, on 1.16 nm², which makes 0.86 of the added species per nm². This is one patch of 1.2 nm² of one glass, whose sites differ from each other and from other patches'.", "definition": "A binding energy is the energy that takes one electron out of that atom's core shell, with the other electrons relaxed and the nuclei held, as in the main line of an X-ray photoelectron spectrum (XPS). It counts from the clean face's vacuum level, with the substrate's own lines held where they are on the clean face, as spectra are aligned in practice. A measured spectrum counts from the sample's Fermi level, and so lies several eV lower, so it's the distances between the lines here, the substrate's included, that compare with one. A shift is this line less the other, so that a positive one is a higher binding energy. Its initial-state part is the change in the depth of the shell's Kohn–Sham level without a hole, and its final-state part is the rest, which is negative where the hole is better screened. Satellites, multiplets and vibrations are left out.", "method": "Plane-wave PAW DFT in VASP 6.6.1, in r²SCAN, HSE06 and PBEsol, all on that one structure, with a cutoff of 450 eV, real-space projectors, Gaussian smearing of 0.05 eV, the Γ point, and the Coulomb kernel cut off across the vacuum. The PAW files are O, Zn, In_d, Ga_d, H, Zr_sv, C and N_GW. Each energy is the difference of two self-consistent total energies, with and without the hole (ΔSCF). The hole is spherical and has no spin, and the rest of the core is frozen. The runs have no spin. The electron leaves the slab. Our own classical correction turns the thin slab, with a hole in every cell, into a thick solid with one hole. It treats the hole as a charge in a layered dielectric (after Komsa and Pasquarello, Phys. Rev. Lett. 110, 095505, 2013), whose permittivity is the slab's own answer to a field in r²SCAN. With a hole the bands' fillings are held, with few or no empty bands, so VASP's warnings of too few bands and of their order are expected. The energy is minimised until a step gains under 3 meV, or for at most 16 steps (twice, if those still gain over 30), in PBEsol from the ground state's orbitals, and then in each other functional from the last one's. That aims at the state which grows out of the ground state, though where the hole pulls an empty level down, electrons can drift into it. Charges are Bader's, from critic2, and count the hole's own. They're only a rough guide to a shift, since a hole makes its atom's basin swell, and the border between two atoms of one element moves easily. So a species' gain of Bader electrons overstates what the hole draws from the slab, most of all where its atom is bonded to the surface. A bond here is a distance within about 0.4 Å of the sum of two covalent radii.", "scale": "The calculation gives only differences, so each functional is made to match one measured line of each element, which no shift depends on: Zr 3d5/2 at 178.8 eV from the Fermi level in zirconium (as given by the X-Ray Data Booklet), with HSE06 made to match r²SCAN on ZrCl4 gas instead; N 1s at 405.52 eV in NH3 gas (as given by Jana and Herbert, 2023); C 1s at 290.84 eV in CH4 gas (as given by Wang and Chong, 2025); Zn 2p3/2 at 1021.8 eV from the Fermi level in zinc (as given by the X-Ray Data Booklet), with HSE06 made to match r²SCAN on ZnMe2 gas instead; O 1s at 539.9 eV in H2O gas (as given by Ozaki et al., 2016); Ga 2p3/2 at 1116.4 eV from the Fermi level in gallium (as given by the X-Ray Data Booklet), with HSE06 made to match r²SCAN on GaMe3 gas instead; In 3d5/2 at 443.9 eV from the Fermi level in indium (as given by the X-Ray Data Booklet), with HSE06 made to match r²SCAN on InMe3 gas instead. ", "known_errors": "Our lab check was on OH, water and small molecules on oxides, half of them on TiO₂. r²SCAN missed 14 measured shifts between two lines of one element in one sample by 0.30 eV on average, or 11% of their mean size (HSE06 by 0.31 eV and PBEsol by 0.29 eV), and by 1.1 at most, and had the right sign in 14 of the 14 of 0.2 eV or more. It missed 4 distances between lines of unlike elements by 0.34 eV on average, or 0.16% (HSE06 by 0.26 eV and PBEsol by 0.53 eV), and by 0.5 at most. That met our own marks. It had no case like this one, with such a species on this sort of substrate, so these values' errors may be larger. A transition metal's own line in a compound is less sure: r²SCAN missed 6 measured shifts of Ti, Cr, Fe and Co between gases by 0.45 eV on average, or 18% (HSE06 by 0.30 eV). The scale of Zr, Zn, Ga and In is set in a metallic crystal, and carries over to other materials less well. On such scales r²SCAN's binding energies of gases were off from measurements by -0.1 to +0.1 eV for Sn, -1.2 to -0.3 eV for Ti, -1.1 to -0.3 eV for Cr, +0.3 to +0.4 eV for Fe and +0.2 to +0.9 eV for Co (at most 0.3%), and no other element was tested. A distance between such a line and another element's has that error too, and shifts between like compounds should be surer. On the molecules by which we chose the PAW files, r²SCAN's shifts differed on average from those of all-electron PySCF, whose whole core relaxes, by 0.05 eV for Zr (2%; 4 molecules; 0.05 eV in the final-state part alone), 0.04 eV for N (1%; 8 molecules; 0.02 eV in the final-state part alone), 0.05 eV for C (1%; 10 molecules; 0.03 eV in the final-state part alone), 0.14 eV for Zn (6%; 3 molecules; 0.29 eV in the final-state part alone), 0.03 eV for O (2%; 8 molecules; 0.05 eV in the final-state part alone), 0.04 eV for Ga (2%; 4 molecules; 0.29 eV in the final-state part alone) and 0.04 eV for In (2%; 3 molecules; 0.08 eV in the final-state part alone). In tests on a few insulators and semiconductors, a line moved by 0.03 eV on average and 0.16 at most with the holes twice as far apart, at the same coverage (21 holes, in PBEsol); by 0.03 eV on average and 0.10 at most with a thicker slab (9 holes, in PBEsol); by 0.01 eV on average and 0.08 at most with a finer k-mesh (15 holes, in PBEsol); by 0.03 eV on average and 0.13 at most with a cutoff of 600 eV and exact projectors (9 holes, in r²SCAN). Between our thin slabs of one compound, the distance of the substrate's own lines from each other varies by up to about 0.4 eV (0.7 in SrTiO₃). No shift of a surface species from a free molecule was checked against measurements, and such a one also has the error of the face's vacuum level. The lines are for this coverage, and include the field of the species in the other cells. In three PBEsol tests outside metals, a quarter of the coverage moved a line by 0.14 to 0.37 eV, or 14 to 27% of the species' change to the vacuum level. A line also depends on its structure: bonds 0.02 Å shorter moved one molecule's Hf 4f by 0.22 eV.", "substrate": {"about": "Its own lines are of a hole on one atom near the clean slab's middle, which is only 5 Å under its outermost atoms, moved by their initial-state shifts to the mean of that element's atoms there.", "binding_energy_eV": {"In 3d5/2": {"r²SCAN": 450.38, "HSE06": 450.5, "PBEsol": 450.19}, "Ga 2p3/2": {"r²SCAN": 1123.01, "HSE06": 1123.15, "PBEsol": 1122.76}, "Zn 2p3/2": {"r²SCAN": 1027.16, "HSE06": 1027.3, "PBEsol": 1027.0}, "O 1s": {"r²SCAN": 536.04, "HSE06": 536.05, "PBEsol": 536.09}}, "standard_deviation_of_those_atoms'_levels_in_r²SCAN_eV": {"In": 0.25, "Ga": 0.2, "Zn": 0.23, "O": 0.27}, "electronic_permittivity_in_the_slab's_middle_in_r²SCAN": 4.1, "change_of_the_vacuum_level_from_the_clean_face's_in_r²SCAN_eV": -1.79}, "lines": [{"line": "Zr 3d5/2", "atom": "Zr1", "which_is": "Zr in C9H17N2Zr, bonded to 2 N and 5 C, and to O of the surface", "atoms_like_it_with_itself": 1, "bond_lengths_ang": {"N": [2.17, 2.18], "C": [2.52, 2.53, 2.53, 2.57, 2.58], "surface O": [1.89]}, "height_over_the_clean_face's_outermost_heavy_atom_ang": 1.3, "doubt": "Its energy was slow to settle, probably as electrons drifted into a level that the hole pulls down. So every functional's value may include some or all of that transfer, and a measured line may be split, or lie higher. ", "binding_energy_eV": {"r²SCAN": 187.48, "HSE06": 187.58, "PBEsol": 187.1}, "shifts": [{"from": "free ZrCp(NMe2)3's Zr bonded to 3 N and 5 C", "eV": {"r²SCAN": 2.02, "HSE06": 2.18, "PBEsol": 1.91}, "initial-state_part_in_r²SCAN_eV": 2.88, "final-state_part_in_r²SCAN_eV": -0.86}], "in_r²SCAN": {"bader_charge_without_and_with_the_hole_e": [2.35, 2.23], "species'_gain_of_bader_electrons_with_the_hole": 0.38, "correction_for_the_hole's_images_already_included_eV": 3.1}}, {"line": "N 1s", "atom": "N2", "which_is": "N in C2H6N, bonded to 2 C, and to Ga of the surface", "atoms_like_it_with_itself": 1, "bond_lengths_ang": {"C": [1.45, 1.46], "surface Ga": [1.86]}, "height_over_the_clean_face's_outermost_heavy_atom_ang": -0.2, "binding_energy_eV": {"r²SCAN": 403.8, "HSE06": 403.89, "PBEsol": 403.88}, "shifts": [{"from": "free ZrCp(NMe2)3's N bonded to 2 C and Zr (the mean of 3 such atoms, at 402.79 eV in r²SCAN, which lie from 402.59 to 402.92)", "eV": {"r²SCAN": 1.01, "HSE06": 1.08, "PBEsol": 0.89}, "initial-state_part_in_r²SCAN_eV": 1.83, "final-state_part_in_r²SCAN_eV": -0.82}], "in_r²SCAN": {"bader_charge_without_and_with_the_hole_e": [-1.25, -1.18], "species'_gain_of_bader_electrons_with_the_hole": 0.25, "correction_for_the_hole's_images_already_included_eV": 2.91}}, {"line": "C 1s", "atom": "C3", "which_is": "C in C2H6N, bonded to 3 H and N", "atoms_like_it_with_itself": 2, "bond_lengths_ang": {"H": [1.09, 1.1, 1.1], "N": [1.46]}, "height_over_the_clean_face's_outermost_heavy_atom_ang": 0.0, "binding_energy_eV": {"r²SCAN": 291.09, "HSE06": 291.17, "PBEsol": 290.96}, "shifts": [{"from": "free ZrCp(NMe2)3's C bonded to 3 H and N", "eV": {"r²SCAN": 0.28, "HSE06": 0.37, "PBEsol": 0.16}, "initial-state_part_in_r²SCAN_eV": 1.34, "final-state_part_in_r²SCAN_eV": -1.06}], "in_r²SCAN": {"bader_charge_without_and_with_the_hole_e": [0.37, -0.79], "species'_gain_of_bader_electrons_with_the_hole": 0.14, "range_of_the_like_atoms'_initial-state_shifts_from_this_one_eV": [0.0, 0.07], "correction_for_the_hole's_images_already_included_eV": 2.93}}, {"line": "N 1s", "atom": "N4", "which_is": "N in C9H17N2Zr, bonded to 2 C and Zr, and to Zn of the surface", "atoms_like_it_with_itself": 2, "bond_lengths_ang": {"C": [1.48, 1.48], "Zr": [2.18], "surface Zn": [2.07]}, "height_over_the_clean_face's_outermost_heavy_atom_ang": 0.5, "binding_energy_eV": {"r²SCAN": 404.62, "HSE06": 404.77, "PBEsol": 404.69}, "shifts": [{"from": "free ZrCp(NMe2)3's N bonded to 2 C and Zr (the mean of 3 such atoms, at 402.79 eV in r²SCAN, which lie from 402.59 to 402.92)", "eV": {"r²SCAN": 1.83, "HSE06": 1.96, "PBEsol": 1.7}, "initial-state_part_in_r²SCAN_eV": 2.84, "final-state_part_in_r²SCAN_eV": -1.01}], "in_r²SCAN": {"bader_charge_without_and_with_the_hole_e": [-1.29, -1.21], "species'_gain_of_bader_electrons_with_the_hole": 0.24, "range_of_the_like_atoms'_initial-state_shifts_from_this_one_eV": [0.0, 0.27], "correction_for_the_hole's_images_already_included_eV": 3.01}}, {"line": "C 1s", "atom": "C5", "which_is": "C in C9H17N2Zr, bonded to H, 2 C and Zr", "atoms_like_it_with_itself": 5, "bond_lengths_ang": {"H": [1.08], "C": [1.41, 1.42], "Zr": [2.53]}, "height_over_the_clean_face's_outermost_heavy_atom_ang": 3.2, "binding_energy_eV": {"r²SCAN": 291.23, "HSE06": 291.44, "PBEsol": 291.19}, "shifts": [{"from": "free ZrCp(NMe2)3's C bonded to H, 2 C and Zr", "eV": {"r²SCAN": 1.4, "HSE06": 1.49, "PBEsol": 1.29}, "initial-state_part_in_r²SCAN_eV": 2.18, "final-state_part_in_r²SCAN_eV": -0.78}], "in_r²SCAN": {"bader_charge_without_and_with_the_hole_e": [-0.14, -1.27], "species'_gain_of_bader_electrons_with_the_hole": 0.22, "range_of_the_like_atoms'_initial-state_shifts_from_this_one_eV": [-0.06, 0.06], "correction_for_the_hole's_images_already_included_eV": 3.28}}, {"line": "C 1s", "atom": "C6", "which_is": "C in C9H17N2Zr, bonded to 3 H and N", "atoms_like_it_with_itself": 4, "bond_lengths_ang": {"H": [1.09, 1.1, 1.1], "N": [1.48]}, "height_over_the_clean_face's_outermost_heavy_atom_ang": 0.8, "binding_energy_eV": {"r²SCAN": 291.61, "HSE06": 291.72, "PBEsol": 291.45}, "shifts": [{"from": "free ZrCp(NMe2)3's C bonded to 3 H and N", "eV": {"r²SCAN": 0.8, "HSE06": 0.92, "PBEsol": 0.65}, "initial-state_part_in_r²SCAN_eV": 2.0, "final-state_part_in_r²SCAN_eV": -1.2}], "in_r²SCAN": {"bader_charge_without_and_with_the_hole_e": [0.23, -0.81], "species'_gain_of_bader_electrons_with_the_hole": 0.16, "range_of_the_like_atoms'_initial-state_shifts_from_this_one_eV": [-0.22, 0.07], "correction_for_the_hole's_images_already_included_eV": 3.01}}, {"line": "Zn 2p3/2", "atom": "Zn7", "which_is": "surface Zn bonded to 3 O, and to N of the species", "atoms_like_it_with_itself": 1, "bond_lengths_ang": {"O": [1.93, 1.94, 2.01], "species N": [2.07]}, "height_over_the_clean_face's_outermost_heavy_atom_ang": -1.6, "binding_energy_eV": {"r²SCAN": 1027.08, "HSE06": 1027.22, "PBEsol": 1026.94}, "shifts": [{"from": "the substrate's own line", "eV": {"r²SCAN": -0.08, "HSE06": -0.08, "PBEsol": -0.06}, "initial-state_part_in_r²SCAN_eV": 0.04, "final-state_part_in_r²SCAN_eV": -0.12}], "in_r²SCAN": {"bader_charge_without_and_with_the_hole_e": [1.26, 1.84], "correction_for_the_hole's_images_already_included_eV": 2.82}}, {"line": "Zn 2p3/2", "atom": "Zn8", "which_is": "surface Zn bonded to 3 O, and to N of the species", "atoms_like_it_with_itself": 1, "bond_lengths_ang": {"O": [1.88, 1.89, 2.14], "species N": [2.13]}, "height_over_the_clean_face's_outermost_heavy_atom_ang": -1.1, "binding_energy_eV": {"r²SCAN": 1027.49, "HSE06": 1027.63, "PBEsol": 1027.36}, "shifts": [{"from": "the substrate's own line", "eV": {"r²SCAN": 0.33, "HSE06": 0.34, "PBEsol": 0.36}, "initial-state_part_in_r²SCAN_eV": 0.48, "final-state_part_in_r²SCAN_eV": -0.15}], "in_r²SCAN": {"bader_charge_without_and_with_the_hole_e": [1.24, 1.81], "correction_for_the_hole's_images_already_included_eV": 2.87}}, {"line": "O 1s", "atom": "O9", "which_is": "surface O bonded to Ga, and to Zr of the species", "atoms_like_it_with_itself": 1, "bond_lengths_ang": {"Ga": [1.83], "species Zr": [1.89]}, "height_over_the_clean_face's_outermost_heavy_atom_ang": 0.3, "binding_energy_eV": {"r²SCAN": 536.44, "HSE06": 536.46, "PBEsol": 536.47}, "shifts": [{"from": "the substrate's own line", "eV": {"r²SCAN": 0.4, "HSE06": 0.41, "PBEsol": 0.39}, "initial-state_part_in_r²SCAN_eV": 0.32, "final-state_part_in_r²SCAN_eV": 0.08}], "in_r²SCAN": {"bader_charge_without_and_with_the_hole_e": [-1.24, -0.76], "correction_for_the_hole's_images_already_included_eV": 3.01}}, {"line": "Ga 2p3/2", "atom": "Ga10", "which_is": "surface Ga bonded to 3 O, and to N of the species", "atoms_like_it_with_itself": 1, "bond_lengths_ang": {"O": [1.83, 1.87, 1.88], "species N": [1.86]}, "height_over_the_clean_face's_outermost_heavy_atom_ang": -1.9, "binding_energy_eV": {"r²SCAN": 1122.79, "HSE06": 1122.9, "PBEsol": 1122.57}, "shifts": [{"from": "the substrate's own line", "eV": {"r²SCAN": -0.22, "HSE06": -0.25, "PBEsol": -0.19}, "initial-state_part_in_r²SCAN_eV": -0.25, "final-state_part_in_r²SCAN_eV": 0.03}], "in_r²SCAN": {"bader_charge_without_and_with_the_hole_e": [1.8, 2.17], "correction_for_the_hole's_images_already_included_eV": 2.81}}], "agreement_of_the_functionals": {"shifts_whose_sign_they_agree_on": 9, "shifts_whose_sign_they_disagree_on": 0, "other_shifts_within_0.1_eV_of_zero_in_one_or_more": 1, "their_mean_span": "0.15 eV, or 18% of the shifts' mean size"}, "clean_face's_top_atoms'_binding_energies_in_r²SCAN_eV": ["Ga bonded to 4 O, 2.5 Å deep: 1122.68", "Ga bonded to 4 O, 1.2 Å deep: 1123.17", "Zn bonded to 3 O, 3.0 Å deep: 1027.48", "Zn bonded to 3 O, 1.9 Å deep: 1028.13", "O bonded to Ga and In, 0.0 Å deep: 535.19", "O bonded to 2 Ga and Zn, 3.1 Å deep: 536.43", "O bonded to Zn and 2 Ga, 0.9 Å deep: 537.14", "O bonded to Ga, Zn and In, 2.0 Å deep: 536.06", "O bonded to Ga, Zn and In, 2.1 Å deep: 536.50", "O bonded to 3 Ga, 2.8 Å deep: 535.98", "O bonded to 3 Ga, 1.5 Å deep: 537.15", "O bonded to 2 Ga, 0.4 Å deep: 535.70"], "structure": {"about": "In Å, with z along the outward normal. The atoms with lines are numbered, and the rest of the species and the slab's nearest atoms follow.", "cell_ang": [[10.829, 0.0, 0.0], [0.318, 10.751, 0.0], [0.0, 0.0, 26.0]], "atoms": ["Zr1 0.00 0.00 0.00", "N2 -3.51 0.36 -1.47", "C3 -4.43 1.48 -1.28", "N4 -0.11 2.00 -0.87", "C5 -1.65 0.51 1.85", "C6 1.12 2.77 -0.55", "Zn7 -0.13 1.97 -2.93", "Zn8 2.20 -0.69 -2.45", "O9 -0.78 -1.36 -1.06", "Ga10 -2.79 0.26 -3.18", "C -0.07 -1.10 2.28", "C -1.41 -0.89 1.88", "C -0.46 1.16 2.26", "C 0.52 0.17 2.51", "H 0.41 -2.05 2.38", "H -2.12 -1.65 1.60", "H -2.57 0.99 1.55", "H -0.31 2.23 2.34", "H 1.53 0.35 2.84", "C -4.03 -0.87 -0.91", "H -5.43 1.27 -1.69", "H -4.55 1.69 -0.20", "H -4.05 2.39 -1.75", "H -4.98 -1.20 -1.38", "H -4.24 -0.74 0.17", "H -3.30 -1.67 -1.00", "C 3.22 0.11 0.22", "N 2.06 -0.62 -0.33", "C 2.26 -2.05 -0.01", "H 3.31 -0.07 1.30", "H 4.13 -0.23 -0.27", "H 3.14 1.18 0.05", "H 3.13 -2.46 -0.54", "H 2.46 -2.17 1.07", "H 1.39 -2.65 -0.27", "C -1.28 2.83 -0.53", "H -1.35 3.70 -1.20", "H -1.22 3.20 0.49", "H -2.19 2.23 -0.65", "H 1.04 3.79 -0.92", "H 1.31 2.81 0.53", "H 1.99 2.32 -1.04", "O -1.91 1.79 -3.65", "Ga -0.63 -2.16 -2.70", "O -3.82 -0.30 -4.64", "O -1.63 -1.11 -3.73", "O 1.20 -2.19 -2.99", "O 3.94 -0.14 -2.91", "O 0.27 3.83 -3.31", "O 1.17 0.67 -3.74", "O 1.97 -4.96 -1.38", "Zn 3.17 1.43 -3.68", "Ga -2.45 -1.33 -5.50", "Ga 1.36 -4.00 -2.77", "Ga -0.88 5.22 -3.68", "O 2.72 -7.48 -3.64", "O -2.62 4.76 -3.73", "O 5.30 -5.59 -2.21", "Zn -5.67 -0.40 -4.34", "Ga 0.73 0.38 -5.54", "O -0.26 6.72 -2.81", "In 3.36 -5.94 -2.48", "In 1.51 3.90 -5.04", "O -4.81 3.54 -4.78", "O 0.83 2.15 -6.13", "In -2.73 3.08 -5.07"]}, "run_times": ["the ground state of a slab in VASP, in PBEsol and then r²SCAN and then HSE06, with its answer to a field (131 atoms): 2,149 s on 16 vCPUs (Intel Xeon).", "a core hole of a slab in VASP, in PBEsol and then r²SCAN and then HSE06, 10 runs (131 atoms): 1,274 to 2,248 s each on 16 vCPUs (AMD EPYC, Intel Xeon)."]}